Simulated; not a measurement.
{"formula": "ScHfZr2As4", "space_group": "P2/m", "property": "optical response and colour of a metal", "method": {"name": "r²SCAN", "program": "dft", "known_error": "In our tests on 21 metals, its reflectance near 633 nm missed the measured one by 4 percentage points in the median, but by 19 to 28 in copper, TiN and AuAl₂, and in an earlier test by 38 in VN."}, "notes": ["The spectrum is that of independent particles, without local fields or spin–orbit coupling. The free electrons' damping isn't calculated, but taken as 0.1 eV. The transitions between bands are smeared by 0.1 eV, and their lifetimes, which would smooth peaks and dips, are left out.", "A reflectance is a flat surface's at normal incidence, and the colour is that of its mirror reflection in daylight. They and ε are means over polarisations. The film is free-standing and has that mean ε, and the sunlight is AM1.5G. The sphere is far smaller than the wavelength, and a value for a range is a mean over photon energy. The dip is the lowest clear local minimum from 390 to 750 nm, and its place is only rough.", "The lowest plasmon is taken as the first energy at which ε₁ rises through zero with an ε₂ under 2, or under 5 if that zero is sharp. The strongest peak of energy loss can lie far higher. Over 8 eV ε₁ often grazes zero, so the plasmon can be many eV wide, and another zero could have counted. Its energy hasn't been tested against measurement."], "structure": {"cell": {"a": 6.66, "b": 3.84, "c": 6.677, "beta": 109.31}, "sites": [["Sc", "1a", 0, 0, 0], ["Hf", "1e", 0.5, 0.5, 0], ["Zr", "1f", 0, 0.5, 0.5], ["Zr", "1g", 0.5, 0, 0.5], ["As", "2m", 0.2518, 0, 0.7543], ["As", "2n", 0.2492, 0.5, 0.2462]], "relaxed_in": "r²SCAN", "starting_structure": "a calculated one from the Alexandria database"}, "values": {"unscreened_plasma_energy_of_free_electrons_eV": 4.9, "least_unscreened_plasma_energy_over_polarisations_eV": 4.65, "polarisation_of_plasmon_and_onset": "none, as they are those of the mean ε", "lowest_plasmon_eV": 18.56, "interband_onset_eV": null, "reflectance_percent": {"450 nm": 39, "550 nm": 36, "633 nm": 35, "650 nm": 35}, "permittivity_at_633_nm": {"ε1": 3.7, "ε2": 9.2}, "dip_in_reflectance": {"wavelength_nm": 650, "reflectance_percent": 35}, "interband_ε2": {"0.5 eV": 38, "0.75 eV": 14, "1 eV": 9.9, "1.25 eV": 8.5, "1.5 eV": 7.8, "2 eV": 9.0, "3 eV": 10, "5 eV": 11}, "colour_CIELAB": {"L*": 67, "a*": 0, "b*": -2, "C*": 2}, "sunlight_absorbed_by_an_opaque_piece_percent": 49, "daylight_through_a_10_nm_film_percent": 41, "width_of_hyperbolic_range_eV": 0.0, "absorption_of_a_small_sphere_in_water_um2_per_um3": {"400 to 700 nm": 16, "700 to 1350 nm": 12}, "mean_interband_ε2_from_800_to_2500_nm": 13}, "ground_state": {"method": "r²SCAN", "program": "dft", "energy_above_hull_meV_per_atom": 41, "magnetic_order": "none"}, "notes_on_the_results": {"notes": ["The free electrons' plasma energy is 4.90 eV (5.1 along b, 4.9 at 7° from a and 4.7 nearly perpendicular to the ab plane). The mean ε₁ first rises through zero at 1.62 eV, but with an ε₂ of 8.6 that is too damped to count as a plasmon. The lowest zero that is sharp, or has little loss, is the plasmon at 18.56 eV.", "Up to 8 eV, the mean ε₂ of the transitions between bands has a local peak of 12 at 3.6 eV. It is already over 1 at 0.3 eV, the lowest energy that is looked at, so no onset is given. A clear window, in which it stays under 1 just above the plasmon, is looked for only where the plasmon lies under 5 eV.", "Between 0.5 and 5 eV, a small sphere of it in water absorbs with its most prominent peak at 1.48 eV, where its cross-section for each volume is 19 μm² per μm³ and ε is −2.7 + 8.3i for the polarisation that absorbs most. By 5 eV that cross-section has risen further, to 40. The sphere's plasmon needs ε₁ near −3.5 and a small ε₂."]}, "run_times": {"this_property": ["r²SCAN single point with independent-particle optics (8 atoms, 384 k-points, 192-point k-mesh for the optics, 130 bands, k·p interpolation between the k-points): 98 s on 4 vCPUs (AMD EPYC)."]}}